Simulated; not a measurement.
{"formula": "InTiMoO6", "space_group": "P4_2nm", "property": "a calculation that gave no result", "of": {"calculation": "magnetocrystalline anisotropy", "settings": {"functional": "r2SCAN", "self-consistent": false}}, "method": {"name": "magnetocrystalline anisotropy, for the crystal as relaxed in r²SCAN+U (U = 1.4 eV on Ti and 2.7 eV on Mo)", "program": "dft"}, "notes": ["The remaining notes are on the crystal's structure and ground state.", "The gap in r²SCAN+U may be too narrow, but a U on Mo or W can also open a gap in a crystal that is really a metal.", "r²SCAN+U can choose the wrong magnetic order, or give one to a crystal that really has none.", "A U can give moments to a compound with one d electron that really has none, as it does the metal SrVO₃, and VO₂, whose ions really pair."], "structure": {"cell": {"a": 4.676, "c": 9.444}, "sites": [["In", "2a", 0, 0, 0], ["Ti", "2a", 0, 0, 0.339], ["Mo", "2a", 0, 0, 0.6665], ["O", "4c", 0.1833, 0.1833, 0.498], ["O", "4c", 0.2079, 0.2079, 0.8224], ["O", "4c", 0.2119, 0.2119, 0.1785]], "relaxed_in": "r²SCAN+U (U = 1.4 eV on Ti and 2.7 eV on Mo)", "starting_structure": "a calculated one from the Alexandria database"}, "ground_state": {"method": "r²SCAN+U", "program": "dft", "energy_above_hull_meV_per_atom": 30, "magnetic_order": "antiferromagnetic"}, "notes_on_the_results": {"notes": ["The anisotropy is not settled, since the spins' response to spin–orbit coupling could not be solved in second variation. Self-consistent runs, which don't need that response, weren't made."]}, "run_times": {"this_calculation": ["r²SCAN single point with force-theorem magnetic anisotropy, stopped by an error (36 atoms, 32 k-points, spin-polarised): 82 s on 16 vCPUs (AMD EPYC).", "r²SCAN single point (36 atoms, 32 k-points, spin-polarised): 93 s on 4 vCPUs (AMD EPYC).", "pymatgen, Ewald sums of magnetic dipoles: 1 s on 4 vCPUs (AMD EPYC).", "Together these used 28 vCPU-minutes."]}}